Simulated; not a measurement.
{"formula": "BiCdIrO6", "space_group": "P-31c", "property": "magnetic ground state among collinear orders", "method": {"name": "r²SCAN", "program": "dft", "known_error": "On insulators without a U in our tests, it told rightly whether a magnet has a net moment or is an antiferromagnet in 124 of 135, missed measured ordered moments by 0.4 μB on average, and gave an order to 9 of 22 that really have none. Its competing phases and elements may have used any of our builds. Put on one zero, their energies agreed within 0.13 meV per atom in nine of ten, but about one magnetic run in fifty ended in another state."}, "notes": ["The moments are spins alone, and a site's is that within a sphere whose radius is about 0.4 of its atom's shortest bond. That holds only a third to three quarters of a 4d or 5d ion's spin.", "The values with spin–orbit coupling rest on a further run, with no atom moved and the spins started along c. All the others leave it out.", "The ground state's two gaps alone don't show whether spin–orbit coupling has inverted the bands.", "With spin–orbit coupling a gap in r²SCAN is usually too narrow, unless the bands are inverted, so it needn't be nearer the real one than the gap without.", "The magnetic orders were compared without spin–orbit coupling, which is strong on Ir, and can change which is lowest."], "caution": "Some of these results are doubtful; see the notes after them.", "values": {"magnetic_order": "antiferromagnetic", "kind_of_order_is_decided_in_this_method": true, "net_moment_μB_per_formula_unit": 0.0, "site_moments_μB": {"Ir": [0.83, -0.83], "O": [0.1, -0.1]}, "with_spin_orbit": {"sizes_of_spin_moments_μB": {"Ir": 0.75}}, "without_it_on_the_same_k_points": {"sizes_of_spin_moments_μB": {"Ir": 0.83}}, "list_of_orders": [{"order": "the ground state's order (spins opposed in none of the Ir–Ir pairs at 5.47 Å and all at 5.57 Å)", "energy_meV_per_magnetic_atom": -18.2}, {"order": "spins opposed in none of the Ir–Ir pairs at 5.47 Å and half at 5.57 Å", "energy_meV_per_magnetic_atom": -9.5}, {"order": "parallel spins", "energy_meV_per_magnetic_atom": 0}, {"order": "spins opposed in 2/3 of the Ir–Ir pairs at 5.47 Å and 2/3 at 5.57 Å (0.7 μB on Ir)", "energy_meV_per_magnetic_atom": 116}]}, "structure": {"cell": {"a": 5.466, "c": 9.178}, "sites": [["Bi", "2c", "1/3", "2/3", 0.25], ["Cd", "2b", 0, 0, 0], ["Ir", "2d", "2/3", "1/3", 0.25], ["O", "12i", 0.0348, 0.3752, 0.6341]], "relaxed_in": "r²SCAN", "starting_structure": "a calculated one from the Alexandria database"}, "ground_state": {"method": "r²SCAN", "program": "dft", "energy_above_hull_meV_per_atom": 36}, "notes_on_the_results": {"notes": ["By their coarse meshes of k-points, the list's energies can be several meV off.", "Spins are parallel out to 5.47 Å, and opposed in all of the Ir–Ir pairs at 5.57 Å and in all at 7.80 Å. The spins form alternating (001) layers, 4.6 Å apart.", "This is the lowest state found from seven collinear starts. The list's distances and energies, per Ir, are from rougher runs with fewer k-points, on the structure relaxed from parallel spins. With the full k-points, and relaxed only where that promised a gain, this state lies 18.2 meV per Ir below parallel spins. Relaxing this order promised next to no gain, so its structure is the one to which the parallel start relaxed. The list leaves out further states, from +120 up. In the list, the state at +116 is a metal.", "Without a U, the gap in r²SCAN of a compound with moments on an open d shell can be several times too narrow."]}}